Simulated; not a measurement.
{"formula": "Co4Ni2Ir3", "space_group": "C2/m", "property": "plasma frequency and Fermi velocity", "method": {"name": "r²SCAN", "program": "The DFT code and BoltzTraP2 26.3.1", "known_error": "In our tests on 28 metals, its plasma frequencies missed the measured ones by 13% in the median and were mostly too high, most of all in the magnets Fe and FeSn, at 1.7 and 2.6 times the measured."}, "notes": ["BoltzTraP2 interpolated the bands from 12476 irreducible k-points. The sums over the Fermi surface are at 300 K, without spin–orbit coupling. The plasma frequency is Drude's, unscreened. All electrons are taken to have one mean free path λ, which isn't calculated. Correlations that make electrons heavier are left out.", "These are the figures of the magnetic order that is given, and can change much with that order.", "The remaining notes are on the crystal's structure and ground state.", "r²SCAN puts the magnetic metals Cr, Fe and Co too low in energy beside many of their compounds, so one that has been made can seem unstable, most of all where that element is among its competing phases.", "r²SCAN can give a metal moments that are too large, or that the real one lacks, and can choose the wrong order."], "structure": {"cell": {"a": 10.675, "b": 3.694, "c": 5.819, "beta": 108.53}, "sites": [["Co", "4i", 0.1143, 0, 0.6698], ["Co", "4i", 0.3239, 0, 0.9939], ["Ni", "4i", 0.2247, 0, 0.3343], ["Ir", "2a", 0, 0, 0], ["Ir", "4i", 0.4428, 0, 0.6626]], "relaxed_in": "r²SCAN", "starting_structure": "a calculated one from the Alexandria database"}, "values": {"plasma_frequency_eV": 4.12, "rms_fermi_velocity_1e5_m_per_s": 2.82, "resistivity_times_mean_free_path_1e-16_ohm_m2": 9.54, "lowest_plasma_frequency_eV": 3.55, "highest_plasma_frequency_eV": 4.63, "resistivity_times_mean_free_path_along_best_axis_1e-16_ohm_m2": 7.63, "resistivity_times_mean_free_path_along_worst_axis_1e-16_ohm_m2": 11.1, "spin_polarisation_of_current_percent": 6}, "ground_state": {"method": "r²SCAN", "program": "dft", "energy_above_hull_meV_per_atom": 59, "magnetic_order": "ferromagnetic"}, "notes_on_the_results": {"notes": ["The plasma frequency is 4.63 eV along b, 4.10 at 3° from a and 3.55 at 3° from the normal to the ab plane, with a root mean square of 4.12.", "The resistivity times λ is 7.63 × 10⁻¹⁶ Ω m² along b, 10.8 at 13° from [10−1] and 11.1 at 21° from [101], with a harmonic mean of 9.54.", "The mean plasma frequency is 3.00 eV for the majority spin and 2.82 eV for the minority spin, which add in squares. In these sums the two spins have 0.29 and 0.70 states per eV and atom, with root-mean-square velocities of 3.82 and 2.29 × 10⁵ m/s. With one relaxation time, the current's spin polarisation is 6%, in favour of the majority spin."]}, "run_times": {"this_property": ["r²SCAN single point with band energies, 51 runs (9 atoms, 960 k-points, spin-polarised): from 22 s (bands at 411 k-points) to 2.4 min (bands at 430 k-points) on 16 vCPUs, summing to 55 min.", "BoltzTraP2, band interpolation and Boltzmann transport, 3 runs (9 atoms, 18 bands): from 9 s (221 irreducible k-points) to 18 s (1,513 irreducible k-points) on 4 vCPUs, summing to 37 s.", "BoltzTraP2, band interpolation and Boltzmann transport, 2 runs (9 atoms, 18 bands): 64 s (4,521 irreducible k-points) and 6.9 min (12,476 irreducible k-points) on 32 vCPUs (AMD EPYC).", "Together these used 19 vCPU-hours."]}}